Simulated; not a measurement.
{"formula": "LuHO", "space_group": "F-43m", "property": "orbital make-up of the electronic states", "method": {"name": "r²SCAN, with Löwdin's projections of the states", "program": "our DFT code", "known_error": "In our tests on 61 crystals, our DFT code and VASP agreed within 0.05 eV on a centre and 1 point on a share nine times in ten, but another choice of orbitals often changes a share by 10 to 60% of itself, and typically moves a centre by 0.1 eV, or by 0.3 for an early metal's d and 0.7 for a metal's p."}, "notes": ["Our DFT code projects the states on free atoms' orbitals, made orthogonal by Löwdin's method, and our own script averages over energy, so counts and shares are approximate.", "A shell's centre is the mean energy of the middle 80% of its filled states, over all its element's atoms, and its marks are the means around their 10% and 90% points. Its count includes its share of the bonds, so a formally empty shell has one too.", "What a shell has below the lowest energy that is counted, as in the 2s bands of N, O and F, is left out, so its count can be short.", "Energies are from the valence-band top, and states are counted down to −12 eV. A shell may have gaps between its marks, so its centre is a mean and needn't be a level. Weight in a distant band can pull a mark far out, and the centre too.", "The shares of the highest filled and the lowest empty state are means over any states that are degenerate with them. Those within 0.3 eV can differ, since a flatter band nearby can outweigh that state.", "The rest of the states lies in shells that aren't named, such as most elements' outer s, or in no orbital, as between the atoms. Most metals' empty p shells aren't projected on, so their neighbours' counts and shares take in part of that weight.", "The d shell of Lu is wide enough to take in part of the neighbours' states, so its weight in the filled states can be too high.", "r²SCAN puts Lu's filled 4f levels too high, so their centre is too shallow, and their share of the highest filled states can be too high.", "These states are calculated without spin–orbit coupling, which would split Lu 4f.", "The remaining notes are on the crystal's structure and ground state.", "The gap in r²SCAN is typically 20 to 30% too narrow, by our tests."], "structure": {"cell": {"a": 5.143}, "sites": [["Lu", "4a", 0, 0, 0], ["O", "4c", 0.25, 0.25, 0.25], ["H", "4d", 0.75, 0.75, 0.75]], "relaxed_in": "r²SCAN", "starting_structure": "a calculated one from the Alexandria database"}, "values": {"filled_shells": {"Lu 5d": {"electrons_per_atom": 1.4, "centre_eV": -3.12, "lower_mark_eV": -4.8, "upper_mark_eV": -1.2}, "Lu 4f": {"electrons_per_atom": 14.0, "centre_eV": -2.51, "lower_mark_eV": -3.0, "upper_mark_eV": -2.1}, "O 2p": {"electrons_per_atom": 4.9, "centre_eV": -2.95, "lower_mark_eV": -4.5, "upper_mark_eV": -1.0}, "H 1s": {"electrons_per_atom": 1.2, "centre_eV": -2.44, "lower_mark_eV": -4.8, "upper_mark_eV": -0.3}}, "shares_within_0.3_eV_of_the_valence_band_top_percent": {"O 2p": 45, "H 1s": 32, "Lu 4f": 12, "Lu 5d": 8, "the rest": 4}, "shares_within_0.3_eV_of_the_conduction_band_bottom_percent": {"Lu 5d": 81, "O 2p": 9, "the rest": 10}, "shares_of_the_highest_filled_state_percent": {"O 2p": 46, "H 1s": 31, "Lu 4f": 11, "Lu 5d": 8, "the rest": 4}, "shares_of_the_lowest_empty_state_percent": {"Lu 5d": 82, "O 2p": 5, "the rest": 13}}, "ground_state": {"method": "r²SCAN", "program": "our DFT code", "energy_above_hull_meV_per_atom": 0, "magnetic_order": "none"}, "run_times": {"this_property": ["Our DFT code, r²SCAN single point with density of states (3 atoms, 9×9×9 k-mesh, 19×19×19 k-mesh for the density of states): 12 s on 4 vCPUs (Intel Xeon)."]}}